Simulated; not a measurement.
{"formula": "Sn5As4Se", "space_group": "C2/m", "property": "relaxed structure and formation energy", "method": {"name": "r²SCAN", "program": "dft", "known_error": "On compounds other than oxides and halides in our tests, it missed measured formation enthalpies by 0.06 eV per atom and volumes by 1.6% on average. Its competing phases and elements may have used any of our builds. Put on one zero, their energies agreed within 0.13 meV per atom in nine of ten, but about one magnetic run in fifty ended in another state."}, "notes": ["A learned potential took the relaxation's first steps, and DFT finished it. No distortion of lower symmetry was looked for, except any that an order of spins or orbitals brings, so the crystal may be unstable against one.", "The values with spin–orbit coupling rest on a further run, with no atom moved. All the others leave it out.", "The hull is built from a list of measured and predicted phases of these elements, in the same method. Most of those were relaxed by a learned potential and then loosely by DFT, which in a few left the potential's cell as it was.", "The states at the Fermi level are averaged over about 0.1 eV.", "A label such as Sn1 counts that element's sites, in the structure's order.", "Our list of phases has no other structure of this formula, so none was compared."], "structure": {"cell": {"a": 13.6, "b": 4.099, "c": 10.017, "beta": 119.51}, "sites": [["Sn", "2a", 0, 0, 0], ["Sn", "4i", 0.2029, 0, 0.8085], ["Sn", "4i", 0.3938, 0, 0.6034], ["As", "4i", 0.2035, 0, 0.2987], ["As", "4i", 0.403, 0, 0.1044], ["Se", "2c", 0, 0, 0.5]], "relaxed_in": "r²SCAN", "before_relaxation": {"source": "a calculated one from the Alexandria database", "space_group": "C2/m", "cell": {"a": 13.577, "b": 4.177, "c": 10.127, "beta": 119.78}, "sites": [["Sn", "2a", 0, 0, 0], ["Sn", "4i", 0.2016, 0, 0.8071], ["Sn", "4i", 0.3935, 0, 0.6034], ["As", "4i", 0.203, 0, 0.2978], ["As", "4i", 0.4035, 0, 0.1047], ["Se", "2c", 0, 0, 0.5]]}}, "values": {"formation_energy_eV_per_atom": -0.103, "energy_above_hull_meV_per_atom": 50, "cohesive_energy_eV_per_atom": 3.13, "band_gap_eV": 0.0, "states_at_fermi_level_per_eV_per_atom": 0.44, "unenhanced_sommerfeld_coefficient_mJ_per_K2_per_mol_of_atoms": 1.03, "density_g_per_cm3": 6.64, "volume_Å3_per_atom": 24.3, "magnetic_order": "none", "formation_energy_with_spin_orbit_eV_per_atom": -0.096, "band_gap_with_spin_orbit_eV": 0.0, "states_at_fermi_level_with_spin_orbit_per_eV_per_atom": 0.44, "dimensions_of_bonding": 3, "is_polar": false, "nearest_neighbours_Å": {"Sn–As": 2.86, "Sn–Se": 2.96}, "neighbours": {"Sn1": "6 As (4 at 2.90 and 2 at 2.91 Å) [SnAs₆ octahedron]", "Sn2": "5 As (1 at 2.87 and 4 at 2.88 Å) and 1 Se at 2.96 Å [SnAs₅Se octahedron]", "Sn3": "4 As (2 at 2.86 and 2 at 2.87 Å) and 2 Se at 2.97 Å [SnAs₄Se₂ octahedron]", "As1": "6 Sn at 2.86 to 2.91 Å", "As2": "6 Sn (2 at 2.87, 2 at 2.88 and 2 at 2.90 Å)", "Se": "6 Sn (2 at 2.96 and 4 at 2.97 Å)"}, "shortest_distances_of_other_pairs_Å": {"Sn–Sn": 3.96}, "lowest_mixture_of_other_formulas": [{"formula": "SnAs", "space_group": "C2/m", "share_of_atoms": 0.8, "formation_energy_eV_per_atom": -0.077, "structure_is_by_analogy": true}, {"formula": "SnSe", "space_group": "Pnma", "share_of_atoms": 0.2, "formation_energy_eV_per_atom": -0.455, "structure_is_from": "the Materials Project"}], "energy_above_that_mixture_meV_per_atom": 50}, "notes_on_the_results": {"notes": ["Through its 6 As, Sn1 shares edges with 12 Sn, and corners with 6 Sn (Sn–As–Sn 176 to 177°). Through its 5 As and 1 Se, Sn2 shares edges with 12 Sn, and corners with 6 Sn (Sn–As/Se–Sn 177 to 180°). Through its 4 As and 2 Se, Sn3 shares edges with 12 Sn, and corners with 6 Sn (Sn–As/Se–Sn 176 to 180°).", "The formation energy is relative to grey Sn, black As (not its usual form) and trigonal Se.", "No moments survive from a start with parallel spins."]}, "run_times": {"relaxation_and_ground_state": ["The learned potential PET-MAD, first guess at the structure, which DFT may not use (10 atoms): 11 s on 4 vCPUs (AMD EPYC).", "r²SCAN single point, 2 runs (10 atoms): 12 s (144 k-points, light settings) and 16 s (48 k-points, spin-polarised) on 4 vCPUs (AMD EPYC).", "r²SCAN single point, 2 runs (10 atoms): 8 s (144 k-points, spin-polarised, light settings) and 14 s (400 k-points) on 16 vCPUs (AMD EPYC).", "r²SCAN relaxation, 2 runs (10 atoms): 14 s (144 k-points, 6 steps) and 26 s (400 k-points, 5 steps) on 16 vCPUs (AMD EPYC).", "r²SCAN single point with band energies (10 atoms, 200 k-points, bands at 239 k-points): 17 s on 16 vCPUs (AMD EPYC).", "r²SCAN single point with density of states (10 atoms, 108 k-points, 864-point k-mesh for the density of states): 15 s on 16 vCPUs (AMD EPYC).", "r²SCAN+SOC single point with density of states (10 atoms, 108 k-points, 864-point k-mesh for the density of states): 54 s on 16 vCPUs (AMD EPYC).", "Together these used 42 vCPU-minutes."]}}